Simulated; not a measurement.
{"formula": "Tl2MgRh3F12", "space_group": "R-3m", "property": "magnetic ordering temperature, exchange couplings and magnons", "method": {"name": "r²SCAN linear response, with a classical Monte Carlo", "program": "The DFT code and UppASD 6.0.2"}, "notes": ["These values belong to the calculated collinear order, which may well not be the real one, and another order would have others.", "The spins are turned slightly, with all the electrons free to relax, and the energy is mapped on E = −Σ J e·e over pairs of unit vectors, so a positive J favours parallel spins.", "The Curie–Weiss temperature is much rougher than an ordering temperature, and can have the wrong sign where couplings compete.", "A coupling's neighbours are the number of such pairs that an atom of its first site has, on average.", "The values leave out spin–orbit coupling.", "The remaining notes are on the crystal's structure and ground state.", "Without a U, r²SCAN can turn an insulating oxide or halide with moments into a metal.", "r²SCAN can give a metal moments that are too large, or that the real one lacks, and can choose the wrong order."], "caution": "Some of these results are doubtful; see the notes after them.", "values": {"curie_temperature_K": 77, "mean_field_temperature_K": 185, "curie_weiss_temperature_K": 185, "model_keeps_the_order": true, "magnon_bandwidth_meV": 459, "mean_spins_with_what_they_induce_μB": {"Rh": 0.33}, "chief_couplings": [{"pair": "Rh–Rh", "distance_Å": 3.71, "neighbours": 4, "J_meV": 11.5}, {"pair": "Rh–Rh", "distance_Å": 6.43, "neighbours": 4, "J_meV": -0.9}, {"pair": "Rh–Rh", "distance_Å": 7.42, "neighbours": 4, "J_meV": 1.5}, {"pair": "Rh–Rh", "distance_Å": 7.42, "neighbours": 2, "J_meV": 0.1}, {"pair": "Rh–Rh", "distance_Å": 8.23, "neighbours": 8, "J_meV": 0.01}]}, "structure": {"cell": {"a": 7.424, "c": 17.914}, "sites": [["Tl", "6c", 0, 0, 0.3391], ["Mg", "3a", 0, 0, 0], ["Rh", "9d", 0.5, 0, 0.5], ["F", "18h", 0.1286, 0.8714, 0.9406], ["F", "18h", 0.1296, 0.8704, 0.1991]], "relaxed_in": "r²SCAN", "starting_structure": "a calculated one from the Alexandria database"}, "ground_state": {"method": "r²SCAN", "program": "dft", "energy_above_hull_meV_per_atom": 51, "magnetic_order": "ferromagnetic", "kind_of_order_is_decided_in_this_method": false}, "notes_on_the_results": {"notes": ["No d or f shell in it has a moment of over 0.25 μB, so the model takes the atoms with the largest moments for its spins. Such moments needn't act as rigid spins, so its temperatures may be far off.", "An oxide or a halide without a gap is often a false metal, whose couplings can be far from the real crystal's.", "In this calculation it is a metal.", "All of one atom's couplings add up to: Rh +47.8 meV. The model fades them out between 12 and 24 Å, and each sum is of the faded ones, though the chief couplings are given whole.", "In the model this order is stable against every small turn, so no spiral, canting or other order lies lower.", "In one direction its order has next to no stiffness, since its layers or chains are hardly coupled or since couplings cancel, and a lone layer or chain of such spins never quite orders. So the Monte Carlo's figure is only an estimate: the temperature at which the order spreads across the finite sample that was simulated, or across one of its layers. Whether and where the real crystal orders would depend on its anisotropy and on quantum fluctuations, which are left out.", "The magnons are from linear spin-wave theory without anisotropy, and the stiffness D of ħω = Dq² is 118 meV Å², the geometric mean of three principal values that run from 1.2 to 1200. That is an exchange stiffness A of 0.17 pJ/m. But the long waves depend too much on distant couplings for that to be given as a value. The higher magnons would be broadened by the electrons' spin flips. The model holds these small moments at a fixed size, so its magnons may be far off.", "The response is on a k-mesh of 343 points, with a smearing of 0.1 eV.", "Moments this small change their size as they turn, which the model leaves out, so the temperatures may be wrong by a factor of two or more.", "A metal's distant couplings converge slowly. In our test on 142 metals of up to 16 atoms, by the force theorem, a k-mesh 1.5 times as fine, with the couplings faded out by 36 Å, changed the mean-field temperature by a median 1%. It changed those stiffnesses and magnon speeds that we would give as values by a median 3%, and one in ten by over 14%, and it reversed the order's stability against small turns in 9 of the metals.", "The remaining notes are on the crystal's structure and ground state.", "The magnetic order is undecided, since the lowest states are too close to rank with confidence.", "The ground state's Fermi level lies about 0.1 eV above a gap of about 0.9 eV, with 1 electron between them for every 18 atoms."]}, "run_times": {"this_property": ["r²SCAN single point (18 atoms, 4×4×4 k-mesh, spin-polarised, light settings): 19 s on 4 vCPUs (Intel Xeon).", "r²SCAN single point with exchange couplings (18 atoms, 7×7×7 k-mesh, spin-polarised): 2.8 min on 16 vCPUs (Intel Xeon).", "UppASD, classical Heisenberg Monte Carlo temperature scan with the model's ground state and spin waves (3 spins and 888 couplings per cell, supercells of some thousands of spins): 14 min on 2 vCPUs (AMD EPYC).", "Together these used 74 vCPU-minutes."]}}